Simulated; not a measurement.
{"formula": "RbNpTiO5", "space_group": "C2/c", "property": "magnetic ground state among collinear orders", "method": {"name": "r²SCAN+U (U = 1 eV on Np and 1.4 eV on Ti)", "program": "dft", "known_error": "Our tests don't give its error for the magnetic order of a compound of Np or Pu, and it can choose the wrong order, or give one to a crystal that really has none."}, "notes": ["The moments are spins alone, and a site's is that within a sphere whose radius is about 0.4 of its atom's shortest bond.", "A label such as O1 counts that element's sites, in the structure's order.", "The values with spin–orbit coupling rest on a further run, with no atom moved and the spins started along c. All the others leave it out. A small change in an actinide's spin doesn't show that the coupling matters little.", "The moments on neptunium are the spins alone, without the orbital moment, which opposes the spin and is usually as large or larger. The real moments on neptunium, and their order, may be quite different, or they may vanish."], "caution": "Some of these results are doubtful; see the notes after them.", "structure": {"cell": {"a": 7.59, "b": 9.923, "c": 7.994, "beta": 115.62}, "sites": [["Rb", "4e", 0, 0.3357, 0.25], ["Np", "4a", 0, 0, 0], ["Ti", "4e", 0, 0.6933, 0.25], ["O", "4e", 0, 0.0588, 0.25], ["O", "8f", 0.0846, 0.1967, 0.6095], ["O", "8f", 0.1951, 0.4165, 0.895]], "relaxed_in": "r²SCAN+U (U = 1 eV on Np and 1.4 eV on Ti)", "starting_structure": "a calculated one from the Alexandria database"}, "values": {"magnetic_order": "ferromagnetic", "kind_of_order_is_decided_in_this_method": false, "net_moment_μB_per_formula_unit": 2.0, "magnetisation_T": 0.17, "site_moments_μB": {"Np": 1.81, "O1": -0.1, "O2": -0.05}, "with_spin_orbit": {"sizes_of_spin_moments_μB": {"Np": 1.69}, "net_spin_moment_μB_per_formula_unit": 1.9}, "without_it_on_the_same_k_points": {"sizes_of_spin_moments_μB": {"Np": 1.81}, "net_spin_moment_μB_per_formula_unit": 2.0}, "list_of_orders": [{"order": "spins opposed in none of the Np–Np pairs at 4.00 Å and half at 6.25 Å", "energy_meV_per_magnetic_atom": -0.1}, {"order": "spins opposed in none of the Np–Np pairs at 4.00 Å and all at 6.25 Å", "energy_meV_per_magnetic_atom": 0.0}, {"order": "parallel spins", "energy_meV_per_magnetic_atom": 0}, {"order": "spins opposed in all of the Np–Np pairs at 4.00 Å and none at 6.25 Å", "energy_meV_per_magnetic_atom": 0.6}]}, "ground_state": {"method": "r²SCAN+U", "program": "dft", "energy_above_hull_meV_per_atom": 85}, "notes_on_the_results": {"notes": ["By their coarse meshes of k-points, the list's energies can be several meV off.", "The lowest orders that were compared lie within 1 meV per magnetic atom of each other, so in this method the crystal would order only below about 10 K, if at all, unless other pairs of spins couple more strongly.", "The magnetic order is undecided, since the lowest states are too close to rank with confidence. The values are for one of them. The pairs that O bridges at over 140° are Np–O–Np at 4.00 Å (147°).", "This is the lowest state found from nine collinear starts. The list's distances and energies, per Np, are from rougher runs with fewer k-points, on the structure relaxed from parallel spins. The differences below zero are too small for those runs to tell, and the lowest had no final run. In the rougher runs, an opposed order at +0.7 meV per Np has a gap in r²SCAN+U that is 0.44 eV wider than parallel spins'. The list leaves out further states, from +0.7 up.", "The electrons with a U may settle in several states, and this is the lowest that a search found in this cell."]}}